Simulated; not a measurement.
{"formula": "La2Cu4Sn3Ge", "space_group": "P-4m2", "property": "relaxed structure and formation energy", "method": {"name": "r²SCAN", "program": "dft", "known_error": "On alloys and other crystals with few anions or none in our tests, it missed measured formation enthalpies by 0.05 eV per atom and volumes by 1.5% on average. Its competing phases and elements may have used any of our builds. Put on one zero, their energies agreed within 0.13 meV per atom in nine of ten, but about one magnetic run in fifty ended in another state."}, "notes": ["A learned potential took the relaxation's first steps, and DFT finished it. No distortion of lower symmetry was looked for, except any that an order of spins or orbitals brings, so the crystal may be unstable against one.", "The values with spin–orbit coupling rest on a further run, with no atom moved. All the others leave it out.", "The hull is built from a list of measured and predicted phases of these elements, in the same method. Most of those were relaxed by a learned potential and then loosely by DFT, which in a few left the potential's cell as it was.", "In our tests the cohesive energies of 22 transition metals missed by 0.4 eV per atom on average, and a compound carries its elements' errors in proportion.", "The states at the Fermi level are averaged over about 0.1 eV.", "A label such as Cu1 counts that element's sites, in the structure's order.", "The formation energy is relative to double hcp La, fcc Cu, grey Sn and diamond Ge.", "Our list of phases has no other structure of this formula, so none was compared.", "r²SCAN puts grey tin, the reference for Sn, about 0.1 eV per atom too far below white tin, the metal (against the real difference in Mehl et al., arXiv:2010.07168). So a metal's formation energy can be about 0.1 eV too high for each Sn atom, as our fit to measured intermetallics also finds, with a wide scatter. That changes its energy above the hull only where elemental Sn is a competing phase."], "structure": {"cell": {"a": 4.46, "c": 10.405}, "sites": [["La", "2g", 0, 0.5, 0.2497], ["Cu", "1a", 0, 0, 0], ["Cu", "1b", 0.5, 0.5, 0], ["Cu", "2g", 0, 0.5, 0.6237], ["Sn", "1c", 0.5, 0.5, 0.5], ["Sn", "2g", 0, 0.5, 0.8707], ["Ge", "1d", 0, 0, 0.5]], "relaxed_in": "r²SCAN", "before_relaxation": {"source": "a calculated one from the Alexandria database", "space_group": "P-4m2", "cell": {"a": 4.47, "c": 10.551}, "sites": [["La", "2g", 0, 0.5, 0.25], ["Cu", "1a", 0, 0, 0], ["Cu", "1b", 0.5, 0.5, 0], ["Cu", "2g", 0, 0.5, 0.6255], ["Sn", "1c", 0.5, 0.5, 0.5], ["Sn", "2g", 0, 0.5, 0.8691], ["Ge", "1d", 0, 0, 0.5]]}}, "values": {"formation_energy_eV_per_atom": -0.495, "energy_above_hull_meV_per_atom": 31, "cohesive_energy_eV_per_atom": 4.2, "band_gap_eV": 0.0, "states_at_fermi_level_per_eV_per_atom": 0.35, "unenhanced_sommerfeld_coefficient_mJ_per_K2_per_mol_of_atoms": 0.83, "density_g_per_cm3": 7.71, "volume_Å3_per_atom": 20.7, "magnetic_order": "none", "formation_energy_with_spin_orbit_eV_per_atom": -0.495, "band_gap_with_spin_orbit_eV": 0.0, "states_at_fermi_level_with_spin_orbit_per_eV_per_atom": 0.35, "dimensions_of_bonding": 3, "is_polar": false, "nearest_neighbours_Å": {"Cu–Ge": 2.57, "Cu–Sn": 2.57, "La–Sn": 3.39}, "neighbours": {"La": "6 Sn (4 at 3.39 and 2 at 3.43 Å), 8 Cu at 3.42 Å and 2 Ge at 3.43 Å [1 more Sn at 3.94 Å]", "Cu1 and Cu2": "4 Sn at 2.60 Å, 4 Cu at 3.15 Å and 4 La at 3.42 Å", "Cu3": "3 Sn at 2.57 Å, 2 Ge at 2.57 Å and 4 La at 3.42 Å", "Sn1": "4 Cu at 2.57 Å, 4 Ge at 3.15 Å and 4 La at 3.43 Å", "Sn2": "5 Cu (1 at 2.57 and 4 at 2.60 Å) and 4 La at 3.39 Å [1 more La at 3.94 Å]", "Ge": "4 Cu at 2.57 Å, 4 Sn at 3.15 Å and 4 La at 3.43 Å [distorted cuboctahedron]"}, "lowest_mixture_of_other_formulas": [{"formula": "LaCu2Sn2", "space_group": "P4/nmm", "share_of_atoms": 0.75, "formation_energy_eV_per_atom": -0.501, "structure_is_from": "the Materials Project"}, {"formula": "LaCu2Ge2", "space_group": "I4/mmm", "share_of_atoms": 0.25, "formation_energy_eV_per_atom": -0.601, "structure_is_from": "the Materials Project"}], "energy_above_that_mixture_meV_per_atom": 31}, "notes_on_the_results": {"notes": ["No lower state came from starting with parallel or opposed spins."]}, "run_times": {"relaxation_and_ground_state": ["The learned potential PET-MAD, first guess at the structure, which DFT may not use (10 atoms): 12 s on 4 vCPUs (AMD EPYC).", "r²SCAN single point, 8 runs (10 atoms): from 9 s (75 k-points, spin-polarised) to 24 s (192 k-points, spin-polarised, light settings) on 4 vCPUs (AMD EPYC), summing to 2.1 min.", "r²SCAN single point, 4 runs (20 atoms, spin-polarised, light settings): from 20 s (98 k-points) to 37 s (96 k-points) on 16 vCPUs (AMD EPYC), summing to 1.7 min.", "r²SCAN relaxation (10 atoms, 196 k-points, 4 steps): 11 s on 16 vCPUs (AMD EPYC).", "r²SCAN single point with band energies (10 atoms, 256 k-points, bands at 121 k-points): 14 s on 16 vCPUs (AMD EPYC).", "r²SCAN single point with density of states (10 atoms, 147 k-points, 1,176-point k-mesh for the density of states): 15 s on 16 vCPUs (AMD EPYC).", "r²SCAN+SOC single point with density of states (10 atoms, 147 k-points, 1,176-point k-mesh for the density of states): 45 s on 16 vCPUs (AMD EPYC).", "Together these used 59 vCPU-minutes."]}}